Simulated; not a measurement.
{"formula": "Zr3TiSb4", "space_group": "R3", "property": "electric field gradients and quadrupole couplings", "method": {"name": "r²SCAN", "program": "dft", "known_error": "In our tests on 74 crystals, 83 quadrupole couplings of various elements lay typically 10% from the measured ones, and within 25% four times in five, though small ones can be far off."}, "notes": ["The gradients are for atoms at rest. Vzz is the tensor's principal value of largest size. A coupling is the size of eQVzz/h, for the isotope's tabulated quadrupole moment Q (Stone, IAEA, INDC(NDS)-0833, 2021). A site's number counts its element's sites in the structure's order.", "Spin–orbit coupling is left out, which can move the gradients at and beside Sb. In our tests it moved some heavy elements' by next to nothing, and Bi's in Bi₂Se₃ by over half."], "caution": "Some of these results are doubtful; see the notes after them.", "structure": {"cell": {"a": 7.951, "c": 9.691}, "sites": [["Zr", "9b", 0.0245, 0.7619, 0], ["Ti", "3a", 0, 0, 0.5218], ["Sb", "3a", 0, 0, 0.227], ["Sb", "9b", 0.1056, 0.3935, 0.4319]], "relaxed_in": "r²SCAN", "starting_structure": "a calculated one from the Open Quantum Materials Database"}, "values": {"sites": {"Zr": {"Vzz_1e21_V_per_m2": 2.8, "asymmetry": 0.3, "isotope": "91Zr", "quadrupole_coupling_size_MHz": 11.9, "highest_NQR_line_MHz": 3.52}, "Ti": {"Vzz_1e21_V_per_m2": 1.73, "asymmetry": 0.0, "isotope": "49Ti", "quadrupole_coupling_size_MHz": 10.3, "highest_NQR_line_MHz": 2.22}, "Sb1": {"Vzz_1e21_V_per_m2": -2.87, "asymmetry": 0.0, "Vzz_axis": "along c (towards a neighbouring Ti)", "isotope": "121Sb", "quadrupole_coupling_size_MHz": 37.7, "highest_NQR_line_MHz": 11.3}, "Sb2": {"Vzz_1e21_V_per_m2": -8.36, "asymmetry": 0.56, "Vzz_axis": "at 34° to its shortest bond (to Zr)", "isotope": "121Sb", "quadrupole_coupling_size_MHz": 110, "highest_NQR_line_MHz": 31.2}}}, "ground_state": {"method": "r²SCAN", "program": "dft", "energy_above_hull_meV_per_atom": 34, "magnetic_order": "none"}, "notes_on_the_results": {"notes": ["By Löwdin's projections, Sb1's p orbital along the axis of Vzz holds 1.22 electrons, and the two across it 1.20 each on average; Sb2's p orbital along the axis of Vzz holds 1.23 electrons, and the two across it 1.19 each on average. These counts move charge from anions to cations, so they compare only between sites with like neighbours, and to about 0.03 electron. In our tests an imbalance of under 0.2 electron followed the gradient poorly.", "At Zr and Ti, a coarser mesh of k-points may change the gradient by up to a quarter, or by 0.04 × 10²¹ V/m² where it is small."]}, "run_times": {"this_property": ["r²SCAN single point with electric field gradients, 2 runs (8 atoms): 21 s (1,024 k-points) and 31 s (2,662 k-points) on 16 vCPUs (AMD EPYC).", "r²SCAN single point (8 atoms, 500 k-points): 54 s on 4 vCPUs (AMD EPYC).", "Together these used 17 vCPU-minutes."]}}